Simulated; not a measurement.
{"formula": "PrAs", "space_group": "Fm-3m", "property": "relaxed structure and ground state", "method": {"name": "BEEF-vdW", "program": "VASP 6.6.1", "in_general": "The crystal is relaxed with density functional theory in VASP, a plane-wave PAW code, using BEEF-vdW, a nonlocal van der Waals functional that was trained on molecules, solids and surfaces, with spin. DFT starts from a learned potential's guess (PET-MAD or PET-OMat) where that lies near the starting structure, and from the starting structure too where the guess goes far. A few collinear magnetic orders are tried wherever a moment survives, and the relaxation keeps the starting symmetry unless such an order lowers it. All this is at 0 K, for perfectly ordered crystals, without zero-point energy, spin–orbit coupling or a Hubbard U. VASP gives the energies, forces and stresses, and our own optimiser moves the atoms and the cell, with the stress corrected for the finite cutoff.", "caveats": ["Holding 4f in the core can leave false steps in formation energy against La and Lu, which keep it in the valence. We haven't measured them in BEEF-vdW. A frozen 4f shell overstates the lanthanides' contraction. In our r²SCAN tests against measured cells, insulators' volumes were typically 2% too large with Pr or Nd and 1 to 2% too small with Dy to Tm, against 0.5% too large with Y, La or Lu.", "Our PAW files hold the 4f electrons of Pr in the core, as those of a trivalent ion, so its 4f moments and levels are left out unless a method treats that shell by name."]}, "notes": ["Pr is calculated as trivalent, with its 4f electrons held in the core, so their moment and levels are left out.", "Holding 4f in the core can leave false steps in formation energy against La and Lu, which keep it in the valence. We haven't measured them in BEEF-vdW. A frozen 4f shell overstates the lanthanides' contraction. In our r²SCAN tests against measured cells, insulators' volumes were typically 2% too large with Pr or Nd and 1 to 2% too small with Dy to Tm, against 0.5% too large with Y, La or Lu."], "structure": {"cell": {"a": 6.11}, "sites": [["Pr", "4a", 0, 0, 0], ["As", "4b", 0.5, 0.5, 0.5]], "relaxed_in": "BEEF-vdW", "starting_structure": "a measured one from the Crystallography Open Database", "before_relaxation": {"space_group": "Fm-3m", "cell": {"a": 5.997}, "sites": [["Pr", "4a", 0, 0, 0], ["As", "4b", 0.5, 0.5, 0.5]]}}, "values": {"volume_Å3_per_atom": 28.51, "density_g_per_cm3": 6.28, "formation_energy_eV_per_atom": -1.488, "band_gap_eV": 0.0, "magnetic_order_without_4f_moments": "none"}, "measured": ["Measured at an unlisted temperature: a = 5.997 Å (Wyckoff, Crystal Structures, volume 1, 1963; COD 9008698). The relaxed volume is 5.8% larger."], "notes_on_the_results": {"notes": ["Relaxed PrAs: space group Fm-3m, 2 atoms in the primitive cell, 28.51 Å³ per atom, 6.28 g/cm³", "Neighbours: Pr has 6 As at 3.06 Å [PrAs₆ octahedron]. As has 6 Pr at 3.06 Å.", "Formation energy: −1.488 eV per atom, from double hcp Pr (space group P6_3/mmc) and grey As (space group R-3m).", "Magnetism: no moments. No lower state came from starting with parallel spins. Pr's 4f moment is left out, since its 4f electrons are held in the core.", "Band gap (BEEF-vdW): none, so it is a metal. Its electrons could fill whole bands, but these overlap the next by at least 0.70 eV. The density of states at the Fermi level, averaged over about 0.1 eV, is 0.11 per eV per atom."]}, "run_times": {"this_calculation": ["VASP, BEEF-vdW single point, 3 runs (2 atoms, light settings): from 13 s (9×9×9 k-mesh) to 78 s (5×5×5 k-mesh, spin-polarised) on 16 vCPUs (AMD EPYC), summing to 1.9 min.", "The learned potential PET-OMat, finite-difference Hessian to precondition DFT's relaxation, 2 runs (2 atoms): 11 to 13 s each on 4 vCPUs (AMD EPYC).", "VASP, BEEF-vdW relaxation, 2 runs (2 atoms): 58 s (12×12×12 k-mesh, 3 steps) and 91 s (9×9×9 k-mesh, 2 steps) on 16 vCPUs (AMD EPYC).", "VASP, BEEF-vdW single point with band energies (2 atoms, 9×9×9 k-mesh, bands at 72 k-points): 21 s on 16 vCPUs (AMD EPYC).", "Together these used 77 vCPU-minutes."]}}